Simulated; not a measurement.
{"formula": "Y3RhAg2In3", "space_group": "P-62m", "property": "optical response and colour of a metal", "method": {"name": "r²SCAN", "program": "dft", "known_error": "In our tests on 21 metals, its reflectance near 633 nm missed the measured one by 4 percentage points in the median, but by 19 to 28 in copper, TiN and AuAl₂, and in an earlier test by 38 in VN."}, "notes": ["The spectrum is that of independent particles, without local fields or spin–orbit coupling. The free electrons' damping isn't calculated, but taken as 0.1 eV. The transitions between bands are smeared by 0.1 eV, and their lifetimes, which would smooth peaks and dips, are left out.", "A reflectance is a flat surface's at normal incidence, and the colour is that of its mirror reflection in daylight. They and ε are means over polarisations. The film is free-standing and has that mean ε, and the sunlight is AM1.5G. The sphere is far smaller than the wavelength, and a value for a range is a mean over photon energy. The dip is the lowest clear local minimum from 390 to 750 nm, and its place is only rough.", "r²SCAN puts the filled d bands of Ag too high, so any transitions from them begin too low, in a true metal by some tenths of an eV.", "The lowest plasmon is taken as the first energy at which ε₁ rises through zero with an ε₂ under 2, or under 5 if that zero is sharp. The strongest peak of energy loss can lie far higher. Over 8 eV ε₁ often grazes zero, so the plasmon can be many eV wide, and another zero could have counted. Its energy hasn't been tested against measurement."], "values": {"unscreened_plasma_energy_of_free_electrons_eV": 3.54, "least_unscreened_plasma_energy_over_polarisations_eV": 2.75, "polarisation_of_plasmon_and_onset": "along c", "lowest_plasmon_eV": 12.34, "interband_onset_eV": null, "reflectance_percent": {"450 nm": 45, "550 nm": 50, "633 nm": 55, "650 nm": 54}, "permittivity_at_633_nm": {"ε1": 0.76, "ε2": 23}, "dip_in_reflectance": {"wavelength_nm": 420, "reflectance_percent": 36}, "interband_ε2": {"0.5 eV": 40, "0.75 eV": 49, "1 eV": 26, "1.25 eV": 16, "1.5 eV": 13, "2 eV": 22, "3 eV": 10, "5 eV": 6.3}, "colour_CIELAB": {"L*": 77, "a*": 1, "b*": 8, "C*": 8}, "sunlight_absorbed_by_an_opaque_piece_percent": 46, "daylight_through_a_10_nm_film_percent": 27, "width_of_hyperbolic_range_eV": 0.0, "absorption_of_a_small_sphere_in_water_um2_per_um3": {"400 to 700 nm": 17, "700 to 1350 nm": 7.3}, "mean_interband_ε2_from_800_to_2500_nm": 29}, "structure": {"cell": {"a": 7.734, "c": 3.907}, "sites": [["Y", "3f", 0.3954, 0, 0], ["Rh", "1a", 0, 0, 0], ["Ag", "2d", "1/3", "2/3", 0.5], ["In", "3g", 0.7451, 0, 0.5]], "relaxed_in": "r²SCAN", "starting_structure": "a calculated one from the Open Quantum Materials Database"}, "ground_state": {"method": "r²SCAN", "program": "dft", "energy_above_hull_meV_per_atom": 12, "magnetic_order": "none"}, "notes_on_the_results": {"notes": ["The free electrons' plasma energy is 3.54 eV (2.8 across c and 4.7 along c). The plasmon is given for light polarised along c, where the crystal conducts best. That polarisation's ε₁ first rises through zero at 1.46 eV, but with an ε₂ of 12 that is too damped to count as a plasmon. The lowest zero that is sharp, or has little loss, is the plasmon at 12.34 eV.", "Up to 8 eV, the mean ε₂ of the transitions between bands has local peaks of 23 at 1.9 eV and 17 at 3.2 eV. For light polarised along c, the ε₂ of the transitions between bands is already over 1 at 0.3 eV, the lowest energy that is looked at, so no onset is given. A clear window, in which it stays under 1 just above the plasmon, is looked for only where the plasmon lies under 5 eV.", "At 633 nm, by axis, ε is 2.0 + 24i across c and −1.7 + 19i along c.", "Between 0.5 and 5 eV, a small sphere of it in water absorbs with its most prominent peak at 2.84 eV, where its cross-section for each volume is 28 μm² per μm³ and ε is −1.8 + 8.6i for the polarisation that absorbs most. By 5 eV that cross-section has risen further, to 85. The sphere's plasmon needs ε₁ near −3.5 and a small ε₂.", "From 2.20 eV to 2.49 eV, ε₁ is negative for one polarisation and positive for another, and that is the widest of several such stretches. But to count as hyperbolic it has to be larger in size than ε₂ in both, and no such range is 0.05 eV wide. Within that stretch it comes nearest at 2.28 eV, where ε is −3.5 + 15i across c and 3.0 + 12i along c."]}, "run_times": {"this_property": ["r²SCAN single point with independent-particle optics (9 atoms, 396 k-points, 144 bands, k·p interpolation between the k-points): 1.9 min on 4 vCPUs (AMD EPYC)."]}}